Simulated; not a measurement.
{"formula": "KAg2InF6", "space_group": "P2_1/c", "property": "effective masses", "method": {"name": "r²SCAN without spin–orbit coupling or phonons, as the bare bands' conductivity masses, averaged over each edge's carriers at 300 K", "program": "The DFT code and BoltzTraP2 26.3.1", "known_error": "We have no test on bands as narrow as its holes', whose masses depend strongly on the functional, and whose real carriers often hop as small polarons, while in our tests the electrons' masses of 12 semiconductors were 8% off HSE06's."}, "notes": ["A carrier's mass is the harmonic mean over directions.", "The distance to the next band is the least at one k-point, among the states within 0.1 eV of the edge.", "Spin–orbit coupling on its heavy atoms can change the masses markedly.", "Values are capped at 50 mₑ. A heavier mass is only rough, and the interpolation's noise can make it far too light.", "Coordinates of k are in the reciprocal axes of the conventional cell.", "The remaining notes are on the crystal's structure and ground state.", "r²SCAN puts Cu's and Ag's filled d levels too high, so such a compound's gap is typically 1 to 2 eV too narrow, and can close."], "structure": {"cell": {"a": 5.958, "b": 6.313, "c": 10.245, "beta": 123.95}, "sites": [["K", "2a", 0, 0, 0], ["Ag", "4e", 0.22, 0.0477, 0.7349], ["In", "2d", 0.5, 0, 0.5], ["F", "4e", 0.1654, 0.1562, 0.4628], ["F", "4e", 0.2459, 0.7365, 0.3938], ["F", "4e", 0.4125, 0.11, 0.2834]], "relaxed_in": "r²SCAN", "starting_structure": "a calculated one from the Alexandria database"}, "values": {"electron_mass_mₑ": 0.52, "electron_masses_by_direction_mₑ": {"along b": 0.5, "at 3° from the normal to the bc plane": 0.52, "at 3° from c": 0.54}, "electron_density_of_states_mass_mₑ": 0.52, "effective_density_of_conduction_states_at_300_K_per_cm3": 9.3e+18, "conduction_bottom_at": "Γ", "distance_to_the_next_conduction_band_eV": 2.06, "hole_mass_mₑ": 10, "hole_masses_by_direction_mₑ": {"along b": 5.9, "at 10° from a": 9.8, "at 10° from the normal to the ab plane": "over 50"}, "hole_density_of_states_mass_mₑ": 13, "effective_density_of_valence_states_at_300_K_per_cm3": 1.2e+21, "valence_top_at": "near k = (0.36, 0, −0.55)", "distance_to_the_next_valence_band_eV": 0.0}, "ground_state": {"method": "r²SCAN", "program": "dft", "energy_above_hull_meV_per_atom": 22, "magnetic_order": "none"}, "notes_on_the_results": {"notes": ["Holes, whose edge lies at a point near k = (0.36, 0, −0.55): 5.87 mₑ along b, 9.85 at 10° from a and 57 at 10° from the normal to the ab plane, with a harmonic mean of 10.4. Their density-of-states mass, with all bands and valleys, is 13.3 mₑ. At the edge's own wavevector, the next band lies 0.06 eV lower. Among the states within 0.1 eV of the edge, that vertical distance falls to zero."]}, "run_times": {"this_property": ["r²SCAN single point with band energies, 5 runs (20 atoms, 36 k-points): from 14 s (bands at 296 k-points) to 24 s (bands at 320 k-points) on 16 vCPUs, summing to 93 s.", "r²SCAN single point with band energies (20 atoms, 36 k-points, bands at 1 k-point): 6 s on 4 vCPUs (AMD EPYC).", "BoltzTraP2, band interpolation and Boltzmann transport (20 atoms, 9 bands, 448 irreducible k-points): 8 s on 4 vCPUs (AMD EPYC).", "Together these used 26 vCPU-minutes."]}}